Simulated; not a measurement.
{"formula": "Rb2TiSi3O9", "space_group": "P6_3/m", "property": "band gap under pressure", "method": {"name": "r²SCAN, from cells of slightly less and more volume with the shape and atoms relaxed, at 0 K", "program": "dft", "known_error": "In our tests of r²SCAN on nine mostly stiff crystals without moments, the gap's dE/d ln V was on average 1.0 eV from the measured one and its dE/dP 7 meV per GPa, though a soft crystal's error per GPa can be many times that."}, "notes": ["The remaining notes are on the crystal's structure and ground state.", "In a wide-gap oxide of Ti, V, Nb, Ta, Mo or W, the gap in r²SCAN is typically 0 to 15% below the measured edge of absorption, by our tests."], "structure": {"cell": {"a": 6.905, "c": 9.99}, "sites": [["Rb", "4f", "1/3", "2/3", 0.0586], ["Ti", "2b", 0, 0, 0], ["Si", "6h", 0.3783, 0.1371, 0.25], ["O", "6h", 0.4962, 0.4117, 0.25], ["O", "12i", 0.0344, 0.788, 0.613]], "relaxed_in": "r²SCAN", "starting_structure": "a measured one from the Crystallography Open Database"}, "values": {"gap_slope_with_pressure_meV_per_GPa": 54.0, "gap_slope_with_log_volume_eV": -4.2, "least_direct_gap_slope_with_log_volume_eV": -4.2, "hydrostatic_bulk_modulus_GPa": 77.9}, "ground_state": {"method": "r²SCAN", "program": "dft", "energy_above_hull_meV_per_atom": 0, "band_gap_eV": 3.77, "magnetic_order": "none"}, "notes_on_the_results": {"notes": ["With 2% less and more volume (steps of 0.02 in ln V), and the shape and atoms relaxed, the pressure changes by +1.64 and −1.47 GPa, which is a bulk modulus of 77.9 GPa. Each 1% of volume changes a by 0.41% and c by 0.18%.", "The r²SCAN gap changes by +85 meV when squeezed and by −83 meV when stretched, so dE/d ln V is −4.20 eV and dE/dP is 54.0 meV per GPa.", "The gap stays direct, so the least direct gap has nearly the same slope."]}, "run_times": {"this_property": ["r²SCAN relaxation in a fixed cell, 5 runs (30 atoms, 144 k-points): from 17 s (2 steps) to 32 s (5 steps) on 16 vCPUs (AMD EPYC), summing to 1.9 min.", "r²SCAN single point with band energies, 3 runs (30 atoms, 48 k-points, bands at 42 k-points): 11 to 15 s each on 16 vCPUs (AMD EPYC), summing to 37 s.", "Together these used 41 vCPU-minutes."]}}